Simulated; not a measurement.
{"formula": "Nb9O21(PO4)", "space_group": "I-4", "property": "point defect", "of": {"defect": "C on O's site", "site": ["O", "8g", 0.053, 0.116, -0.0023]}, "method": {"name": "HSE06 supercell at one k-point, with the atoms held where r²SCAN left them after a search in PBEsol, and corrected for its size", "program": "VASP 6.6.1, with our DFT code for the band gap and the permittivities, and pydefect 0.10.1 for the correction"}, "notes": ["In such a compound of Nb, HSE06's gap may be too wide as well as too narrow, and the levels' depths err with it.", "The remaining notes are on the crystal's structure and ground state.", "The gap in r²SCAN is typically 20 to 30% too narrow, by our tests."], "caution": "Some of these results are doubtful; see the notes after them.", "values": {"host_band_gap_eV": 3.69, "stable_charges": null, "transition_levels": [{"charges": "+4/+1", "above_valence_band_eV": 3.1, "below_conduction_band_eV": 0.59}, {"charges": "+1/-2", "above_valence_band_eV": null, "below_conduction_band_eV": null}]}, "structure": {"cell": {"a": 15.671, "c": 3.823}, "sites": [["Nb", "2a", 0, 0, 0], ["Nb", "8g", 0.1093, 0.2181, -0.0068], ["Nb", "8g", 0.1131, 0.6709, -0.0036], ["P", "2c", 0, 0.5, 0.25], ["O", "2b", 0, 0, 0.5], ["O", "8g", 0.0106, 0.7198, -0.0097], ["O", "8g", 0.0508, 0.4352, 0.469], ["O", "8g", 0.053, 0.116, -0.0023], ["O", "8g", 0.1128, 0.252, 0.4912], ["O", "8g", 0.1554, 0.3553, -0.0095], ["O", "8g", 0.1753, 0.7799, 0.0175]], "relaxed_in": "r²SCAN", "starting_structure": "a measured one from the Crystallography Open Database"}, "ground_state": {"method": "r²SCAN", "program": "our DFT code", "energy_above_hull_meV_per_atom": 0, "magnetic_order": "none"}, "notes_on_the_results": {"notes": ["By its imaginary polar vibration the perfect crystal would distort at 0 K, and these numbers are for the undistorted form.", "Charges from +4 to −2 were calculated, in a supercell of 105 atoms whose images lie 11.5 Å apart. There, at one mean-value k-point, away from Γ, VASP relaxed 24 defect structures with PBEsol, and then, with r²SCAN, the best at each charge that the defect held. A relaxation stops, often at its first step in the second functional, once it is predicted to gain under 4 meV more in the first or 8 meV in the second, and that gain is counted. One that runs out of steps may have up to 50 meV left. The size correction (after Kumagai and Oba) uses a static permittivity taken as 49 to over 200 by axis. In our DFT code's perturbation theory with r²SCAN a polar vibration is imaginary, at 150i cm⁻¹, so the crystal has no static permittivity of its own, and that vibration is taken as real and very soft. Of three sites it is on the one that is lowest at a charge of −2, by 0.08 and 0.28 eV in PBEsol. Its other charges were started only there, and on another site its levels may differ. Of the seven sites that O has, only three were calculated.", "VASP then ran HSE06 on seven of the defect's structures and on the perfect cell, with the atoms held. Those are the states that were stable in r²SCAN or might become so, and the hybrid hasn't tested any other charge. The valence-band top is the perfect cell's highest level, moved by r²SCAN's step from its k-point to the true top, and the gap of 3.7 eV is HSE06's by our DFT code.", "As the Fermi level rises through the gap, the defect's charge seems to go from +4 to +1, then −2. (+4/+1) lies 3.10 eV above the valence-band top and 0.59 eV below the conduction-band bottom. It takes more than one electron at once (negative U), and there the charge +3 lies 0.40 eV higher and +2 lies 0.01 eV higher. (+1/−2) isn't settled: at a charge of 0, a further electron may well be held like the one before it, but this method can't show by how much. Whatever that state's energy, the charges +1 and −1 cross 3.62 eV above the valence-band top and 0.07 eV below the conduction-band bottom, so the donor level is at least that deep. The charge of −2 may not be stable at all, since the state at a charge of 0 may lie lower.", "Counting from the valence-band top, the study from r²SCAN's energies, in the same gap, has (+4/+2) at 2.96 eV; (+2/+1) at 2.98 eV; (+1/−2) unsettled at 3.30 eV.", "At a charge of −2, it has 2 Nb at 1.84 to 1.90 Å, where O had 2 Nb at 1.83 to 2.00 Å, and lies 0.4 Å off the site. At a charge of +1, with one unpaired electron and 59% of the atoms' spin on one Nb and one C, it has 1 O at 1.28 Å, where O had 2 Nb at 1.83 to 2.00 Å (of which 2 Nb are now 2.07 to 2.22 Å away), and lies 0.9 Å off the site, and one O atom has moved 0.9 Å towards the defect's site. At a charge of +4, it has 2 O at 1.29 Å, where O had 2 Nb at 1.83 to 2.00 Å (of which 2 Nb are now 2.29 to 2.84 Å away), and lies 1.3 Å off the site, and one O atom has moved 1.1 Å towards the defect's site.", "At a charge of +4, HSE06 leaves a force of 0.9 eV/Å, net of any in the perfect cell, on an atom, so that state might gain up to some tenths of an eV by relaxing.", "Not every starting structure settled in the search for a distortion that traps an electron at a charge of +2, so a lower state at a charge of +1 may have been missed.", "These further numbers aren't settled. By HSE06's own states, at +4, +3, +2, +1, 0, −1 and −2, (+1/−2) lies 0.40 eV below the conduction-band bottom, and (+1/0) lies 0.04 eV inside the conduction band.", "No charge more positive than +4 was calculated, though it may reach one, so a level may be missing. Only the nearest neighbours are listed, so longer bonds may be left out.", "Another form of this crystal is 1 meV per atom lower, so this one may be unstable to a distortion that this supercell can't hold."], "on_the_method": {"known_error": "Only two deep acceptors' levels were checked, which were 0.06 and 0.13 eV deeper than measured."}}, "run_times": {"this_property": ["Our DFT code, r²SCAN single point (35 atoms, 24 k-points): 21 s on 4 vCPUs (AMD EPYC).", "Our DFT code, HSE06 single point with band energies (35 atoms, 24 k-points, bands at 4 k-points): 5.2 min on 16 vCPUs (AMD EPYC).", "Our DFT code, r²SCAN single point with band energies (35 atoms, 40 k-points, bands at 4 k-points): 15 s on 16 vCPUs (AMD EPYC).", "Our DFT code, r²SCAN DFPT Γ-point phonons, permittivity and Born charges with their ground state (35 atoms, 40 k-points, further k-points of its own for the field's response): 3.6 min on 16 vCPUs (AMD EPYC).", "pydefect, finite-size charge corrections, 39 runs: 2 to 7 s each on 4 vCPUs (AMD EPYC), summing to 2.0 min.", "Its runs, timed or not, include those on the perfect crystal, and the semilocal search for the defect's structures."]}}